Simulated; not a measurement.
{"formula": "Au5Zn", "space_group": "C2/m", "property": "plasma frequency and Fermi velocity", "method": {"name": "r²SCAN", "program": "The DFT code and BoltzTraP2 26.3.1", "known_error": "In our tests on 28 metals, its plasma frequencies missed the measured ones by 13% in the median and were mostly too high, most of all in the magnets Fe and FeSn, at 1.7 and 2.6 times the measured."}, "notes": ["BoltzTraP2 interpolated the bands from 4319 irreducible k-points. The sums over the Fermi surface are at 300 K, without spin–orbit coupling. The plasma frequency is Drude's, unscreened. All electrons are taken to have one mean free path λ, which isn't calculated. Correlations that make electrons heavier are left out."], "caution": "The crystal's structure or ground state is in some doubt; see the notes after the results.", "structure": {"cell": {"a": 4.974, "b": 8.83, "c": 4.935, "beta": 109.66}, "sites": [["Au", "2a", 0, 0, 0], ["Au", "4g", 0, 0.3387, 0], ["Au", "4h", 0, 0.1661, 0.5], ["Zn", "2d", 0, 0.5, 0.5]], "relaxed_in": "r²SCAN", "starting_structure": "a calculated one from the Alexandria database"}, "values": {"plasma_frequency_eV": 7.89, "rms_fermi_velocity_1e5_m_per_s": 12.0, "resistivity_times_mean_free_path_1e-16_ohm_m2": 9.8, "lowest_plasma_frequency_eV": 7.31, "highest_plasma_frequency_eV": 8.32, "resistivity_times_mean_free_path_along_best_axis_1e-16_ohm_m2": 9.01, "resistivity_times_mean_free_path_along_worst_axis_1e-16_ohm_m2": 10.7}, "ground_state": {"method": "r²SCAN", "program": "dft", "energy_above_hull_meV_per_atom": 24, "magnetic_order": "none"}, "notes_on_the_results": {"notes": ["The plasma frequency is 8.32 eV at 5° from [10−1], 8.02 along b and 7.31 at 5° from [101], with a root mean square of 7.89. On their own k-mesh, these sums have 0.28 states per eV and atom at the Fermi level.", "The resistivity times λ is 9.01 × 10⁻¹⁶ Ω m² at 2° from [10−1], 9.83 along b and 10.7 along [101], with a harmonic mean of 9.80.", "The remaining notes are on the crystal's structure and ground state.", "Another structure of this formula, one from Alexandria in space group Cmmm, lies 14 meV per atom below the crystal."]}, "run_times": {"this_property": ["r²SCAN single point with band energies, 11 runs (6 atoms, 8×8×8 k-mesh): from 7 s (bands at 595 k-points) to 14 s (bands at 1,080 k-points) on 16 vCPUs (AMD EPYC), summing to 1.9 min.", "BoltzTraP2, band interpolation and Boltzmann transport, 3 runs (6 atoms, 5 bands): from 12 s (595 irreducible k-points) to 15 s (222 irreducible k-points) on 4 vCPUs (AMD EPYC), summing to 41 s.", "BoltzTraP2, band interpolation and Boltzmann transport (6 atoms, 5 bands, 4,319 irreducible k-points): 46 s on 32 vCPUs (AMD EPYC).", "Together these used 57 vCPU-minutes."]}}